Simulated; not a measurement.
{"formula": "Er2ZnS4", "space_group": "Pnma", "property": "infrared spectrum", "method": {"name": "r²SCAN, from the harmonic vibrations at Γ and the Born charges", "program": "our DFT code", "known_error": "In our tests of r²SCAN on 200 measured infrared and Raman lines of 41 crystals, half of the frequencies were within 1.6% and nine in ten within 7%, soft ones worst, but no intensity was compared with a measurement; none of those tests used our PAW files with 4f in the core."}, "notes": ["By symmetry, the optical modes are 11Ag + 7B1g + 11B2g + 7B3g, seen in Raman spectra alone; 13B1u + 9B2u + 13B3u, seen in infrared spectra alone; and 10Au, seen in neither.", "Only a few kinds of bond are examined in naming a mode's motion, so it may also stretch others.", "The lines are at their harmonic, transverse frequencies. Stability away from Γ wasn't calculated. Intensities are areas, averaged over directions and for a mole of the formula as it's written. A relative one has the largest as 100, and is null where symmetry forbids the line. Brackets give the direction of the field that is absorbed. Only the main shares of the kinetic energy are given.", "The remaining notes are on the crystal's structure and ground state.", "Er is calculated as trivalent, with its 4f electrons held in the core, so their moment and levels are left out. Its PAW file is pslibrary's, regenerated with an added f projector that was set by agreement with VASP.", "The gap in r²SCAN is usually too narrow, but the 4f levels that are left out, above all Pr's and Tb's, can really lie inside a wide gap, and make the real one narrower still."], "caution": "Some of these results are doubtful; see the notes after them.", "values": {"infrared_active_lines": 35, "strongest_line_cm-1": 203, "its_intensity_km_per_mol": 646, "total_intensity_km_per_mol": 3019, "highest_polar_longitudinal_frequency_cm-1": 370, "lines": [{"frequency_cm-1": 40, "symmetry": "Au", "relative_intensity": null, "raman_active": false, "kinetic_energy": "Er 79%, S 17%"}, {"frequency_cm-1": 49, "symmetry": "B3g", "relative_intensity": null, "raman_active": true, "kinetic_energy": "Er 80%"}, {"frequency_cm-1": 51, "symmetry": "B3u (∥ a)", "relative_intensity": 0, "raman_active": false, "kinetic_energy": "Er 69%, S 18%"}, {"frequency_cm-1": 54, "symmetry": "B2u (∥ b)", "relative_intensity": 0, "raman_active": false, "kinetic_energy": "Er 81%"}, {"frequency_cm-1": 56, "symmetry": "Ag", "relative_intensity": null, "raman_active": true, "kinetic_energy": "Er 86%"}, {"frequency_cm-1": 59, "symmetry": "Au", "relative_intensity": null, "raman_active": false, "kinetic_energy": "Er 66%, S 18%, Zn 17%"}, {"frequency_cm-1": 64, "symmetry": "Au", "relative_intensity": null, "raman_active": false, "kinetic_energy": "Er 86%"}, {"frequency_cm-1": 64, "symmetry": "B2u (∥ b)", "relative_intensity": 0, "raman_active": false, "kinetic_energy": "Er 83%"}, {"frequency_cm-1": 70, "symmetry": "B1u (∥ c)", "relative_intensity": 1, "raman_active": false, "kinetic_energy": "Er 87%"}, {"frequency_cm-1": 74, "symmetry": "B1u (∥ c)", "relative_intensity": 0, "raman_active": false, "kinetic_energy": "Er 56%, Zn 31%"}, {"frequency_cm-1": 76, "symmetry": "B2g", "relative_intensity": null, "raman_active": true, "kinetic_energy": "Zn 45%, Er 41%"}, {"frequency_cm-1": 77, "symmetry": "Ag", "relative_intensity": null, "raman_active": true, "kinetic_energy": "Zn 43%, Er 40%, S 16%"}, {"frequency_cm-1": 78, "symmetry": "B2u (∥ b)", "relative_intensity": 2, "raman_active": false, "kinetic_energy": "Er 80%"}, {"frequency_cm-1": 79, "symmetry": "Au", "relative_intensity": null, "raman_active": false, "kinetic_energy": "Er 50%, Zn 38%"}, {"frequency_cm-1": 79, "symmetry": "B1g", "relative_intensity": null, "raman_active": true, "kinetic_energy": "Zn 57%, Er 28%, S 16%"}, {"frequency_cm-1": 83, "symmetry": "B3u (∥ a)", "relative_intensity": 1, "raman_active": false, "kinetic_energy": "Er 64%, Zn 26%"}, {"frequency_cm-1": 87, "symmetry": "B1u (∥ c)", "relative_intensity": 0, "raman_active": false, "kinetic_energy": "Er 81%"}, {"frequency_cm-1": 88, "symmetry": "B3u (∥ a)", "relative_intensity": 0, "raman_active": false, "kinetic_energy": "Er 45%, Zn 42%"}, {"frequency_cm-1": 97, "symmetry": "B1u (∥ c)", "relative_intensity": 0, "raman_active": false, "kinetic_energy": "Er 47%, Zn 34%, S 19%"}, {"frequency_cm-1": 100, "symmetry": "B3g", "relative_intensity": null, "raman_active": true, "kinetic_energy": "Zn 67%, S 20%"}, {"frequency_cm-1": 101, "symmetry": "B2g", "relative_intensity": null, "raman_active": true, "kinetic_energy": "Er 54%, Zn 25%, S 21%"}, {"frequency_cm-1": 105, "symmetry": "Ag", "relative_intensity": null, "raman_active": true, "kinetic_energy": "Er 45%, Zn 37%, S 18%"}, {"frequency_cm-1": 111, "symmetry": "B2u (∥ b)", "relative_intensity": 5, "raman_active": false, "kinetic_energy": "Er 48%, Zn 39%"}, {"frequency_cm-1": 121, "symmetry": "B2g", "relative_intensity": null, "raman_active": true, "kinetic_energy": "Er 67%, Zn 22%"}, {"frequency_cm-1": 125, "symmetry": "B1g", "relative_intensity": null, "raman_active": true, "kinetic_energy": "Er 68%, Zn 16%, S 15%"}, {"frequency_cm-1": 141, "symmetry": "Ag", "relative_intensity": null, "raman_active": true, "kinetic_energy": "Zn 56%, S 27%, Er 17%", "motion": "shifts ZnS₄ groups"}, {"frequency_cm-1": 142, "symmetry": "B3u (∥ a)", "relative_intensity": 11, "raman_active": false, "kinetic_energy": "Er 90%"}, {"frequency_cm-1": 145, "symmetry": "B3u (∥ a)", "relative_intensity": 8, "raman_active": false, "kinetic_energy": "Er 81%"}, {"frequency_cm-1": 146, "symmetry": "Au", "relative_intensity": null, "raman_active": false, "kinetic_energy": "Er 80%"}, {"frequency_cm-1": 148, "symmetry": "B2g", "relative_intensity": null, "raman_active": true, "kinetic_energy": "Zn 54%, Er 24%, S 22%", "motion": "shifts ZnS₄ groups"}, {"frequency_cm-1": 153, "symmetry": "B1u (∥ c)", "relative_intensity": 9, "raman_active": false, "kinetic_energy": "Er 57%, Zn 29%"}, {"frequency_cm-1": 163, "symmetry": "B1u (∥ c)", "relative_intensity": 6, "raman_active": false, "kinetic_energy": "Er 70%, S 17%"}, {"frequency_cm-1": 177, "symmetry": "B3u (∥ a)", "relative_intensity": 1, "raman_active": false, "kinetic_energy": "Er 52%, Zn 32%, S 16%"}, {"frequency_cm-1": 191, "symmetry": "B3g", "relative_intensity": null, "raman_active": true, "kinetic_energy": "S 95%", "motion": "turns ZnS₄ groups"}, {"frequency_cm-1": 194, "symmetry": "B2u (∥ b)", "relative_intensity": 38, "raman_active": false, "kinetic_energy": "S 87%", "motion": "turns ZnS₄ groups"}, {"frequency_cm-1": 196, "symmetry": "Au", "relative_intensity": null, "raman_active": false, "kinetic_energy": "S 87%", "motion": "turns ZnS₄ groups"}, {"frequency_cm-1": 200, "symmetry": "B2u (∥ b)", "relative_intensity": 83, "raman_active": false, "kinetic_energy": "S 77%, Er 19%", "motion": "stretches Er–S"}, {"frequency_cm-1": 203, "symmetry": "B3u (∥ a)", "relative_intensity": 100, "raman_active": false, "kinetic_energy": "S 67%, Zn 17%, Er 15%", "motion": "stretches Er–S"}, {"frequency_cm-1": 206, "symmetry": "B1g", "relative_intensity": null, "raman_active": true, "kinetic_energy": "S 98%", "motion": "turns ZnS₄ groups"}, {"frequency_cm-1": 206, "symmetry": "Au", "relative_intensity": null, "raman_active": false, "kinetic_energy": "S 77%, Er 16%", "motion": "stretches Er–S"}, {"frequency_cm-1": 209, "symmetry": "Ag", "relative_intensity": null, "raman_active": true, "kinetic_energy": "S 81%", "motion": "bends ZnS₄ groups"}, {"frequency_cm-1": 218, "symmetry": "B2g", "relative_intensity": null, "raman_active": true, "kinetic_energy": "S 93%", "motion": "turns ZnS₄ groups"}, {"frequency_cm-1": 219, "symmetry": "Ag", "relative_intensity": null, "raman_active": true, "kinetic_energy": "S 90%", "motion": "turns ZnS₄ groups"}, {"frequency_cm-1": 220, "symmetry": "B3g", "relative_intensity": null, "raman_active": true, "kinetic_energy": "S 100%", "motion": "bends ZnS₄ groups"}, {"frequency_cm-1": 220, "symmetry": "B1g", "relative_intensity": null, "raman_active": true, "kinetic_energy": "S 90%", "motion": "bends ZnS₄ groups"}, {"frequency_cm-1": 220, "symmetry": "Au", "relative_intensity": null, "raman_active": false, "kinetic_energy": "S 85%"}, {"frequency_cm-1": 221, "symmetry": "B1u (∥ c)", "relative_intensity": 32, "raman_active": false, "kinetic_energy": "S 79%", "motion": "stretches Er–S"}, {"frequency_cm-1": 222, "symmetry": "B1u (∥ c)", "relative_intensity": 53, "raman_active": false, "kinetic_energy": "S 80%", "motion": "stretches Er–S"}, {"frequency_cm-1": 223, "symmetry": "B3u (∥ a)", "relative_intensity": 8, "raman_active": false, "kinetic_energy": "S 86%", "motion": "bends ZnS₄ groups"}, {"frequency_cm-1": 224, "symmetry": "B1u (∥ c)", "relative_intensity": 0, "raman_active": false, "kinetic_energy": "S 83%"}, {"frequency_cm-1": 224, "symmetry": "B2g", "relative_intensity": null, "raman_active": true, "kinetic_energy": "S 85%"}, {"frequency_cm-1": 230, "symmetry": "B1g", "relative_intensity": null, "raman_active": true, "kinetic_energy": "S 92%", "motion": "turns ZnS₄ groups"}, {"frequency_cm-1": 230, "symmetry": "B2u (∥ b)", "relative_intensity": 1, "raman_active": false, "kinetic_energy": "S 86%"}, {"frequency_cm-1": 231, "symmetry": "B3u (∥ a)", "relative_intensity": 0, "raman_active": false, "kinetic_energy": "S 88%", "motion": "turns ZnS₄ groups"}, {"frequency_cm-1": 234, "symmetry": "B2u (∥ b)", "relative_intensity": 0, "raman_active": false, "kinetic_energy": "S 91%", "motion": "turns ZnS₄ groups"}, {"frequency_cm-1": 236, "symmetry": "Au", "relative_intensity": null, "raman_active": false, "kinetic_energy": "S 93%", "motion": "turns ZnS₄ groups"}, {"frequency_cm-1": 236, "symmetry": "B3g", "relative_intensity": null, "raman_active": true, "kinetic_energy": "S 85%"}, {"frequency_cm-1": 241, "symmetry": "B1u (∥ c)", "relative_intensity": 8, "raman_active": false, "kinetic_energy": "S 84%", "motion": "bends ZnS₄ groups"}, {"frequency_cm-1": 242, "symmetry": "Ag", "relative_intensity": null, "raman_active": true, "kinetic_energy": "S 77%, Zn 22%"}, {"frequency_cm-1": 248, "symmetry": "B3u (∥ a)", "relative_intensity": 0, "raman_active": false, "kinetic_energy": "S 79%, Zn 19%"}, {"frequency_cm-1": 249, "symmetry": "Ag", "relative_intensity": null, "raman_active": true, "kinetic_energy": "S 96%", "motion": "bends ZnS₄ groups"}, {"frequency_cm-1": 254, "symmetry": "B3g", "relative_intensity": null, "raman_active": true, "kinetic_energy": "S 90%", "motion": "stretches Er–S"}, {"frequency_cm-1": 258, "symmetry": "B2g", "relative_intensity": null, "raman_active": true, "kinetic_energy": "S 81%, Zn 19%"}, {"frequency_cm-1": 270, "symmetry": "B1g", "relative_intensity": null, "raman_active": true, "kinetic_energy": "S 93%", "motion": "stretches Er–S"}, {"frequency_cm-1": 271, "symmetry": "B2g", "relative_intensity": null, "raman_active": true, "kinetic_energy": "S 89%", "motion": "stretches Er–S"}, {"frequency_cm-1": 276, "symmetry": "B2u (∥ b)", "relative_intensity": 32, "raman_active": false, "kinetic_energy": "S 88%", "motion": "stretches Er–S"}, {"frequency_cm-1": 290, "symmetry": "Au", "relative_intensity": null, "raman_active": false, "kinetic_energy": "S 89%", "motion": "stretches Er–S"}, {"frequency_cm-1": 292, "symmetry": "Ag", "relative_intensity": null, "raman_active": true, "kinetic_energy": "S 94%", "motion": "stretches Er–S"}, {"frequency_cm-1": 293, "symmetry": "B3g", "relative_intensity": null, "raman_active": true, "kinetic_energy": "S 98%", "motion": "stretches Er–S"}, {"frequency_cm-1": 295, "symmetry": "B1g", "relative_intensity": null, "raman_active": true, "kinetic_energy": "S 95%", "motion": "stretches Er–S"}, {"frequency_cm-1": 302, "symmetry": "B2g", "relative_intensity": null, "raman_active": true, "kinetic_energy": "S 95%", "motion": "stretches Er–S"}, {"frequency_cm-1": 310, "symmetry": "B1u (∥ c)", "relative_intensity": 28, "raman_active": false, "kinetic_energy": "S 95%", "motion": "stretches Zn–S symmetrically"}, {"frequency_cm-1": 314, "symmetry": "B3u (∥ a)", "relative_intensity": 14, "raman_active": false, "kinetic_energy": "S 95%", "motion": "stretches Er–S"}, {"frequency_cm-1": 328, "symmetry": "Ag", "relative_intensity": null, "raman_active": true, "kinetic_energy": "S 99%", "motion": "stretches Zn–S"}, {"frequency_cm-1": 328, "symmetry": "B3u (∥ a)", "relative_intensity": 7, "raman_active": false, "kinetic_energy": "S 94%", "motion": "stretches Zn–S"}, {"frequency_cm-1": 333, "symmetry": "B2g", "relative_intensity": null, "raman_active": true, "kinetic_energy": "S 96%", "motion": "stretches Zn–S"}, {"frequency_cm-1": 339, "symmetry": "B1u (∥ c)", "relative_intensity": 4, "raman_active": false, "kinetic_energy": "S 86%", "motion": "stretches Er–S"}, {"frequency_cm-1": 348, "symmetry": "B1u (∥ c)", "relative_intensity": 12, "raman_active": false, "kinetic_energy": "S 88%", "motion": "stretches Zn–S antisymmetrically"}, {"frequency_cm-1": 349, "symmetry": "B3u (∥ a)", "relative_intensity": 2, "raman_active": false, "kinetic_energy": "S 89%", "motion": "stretches Zn–S antisymmetrically"}, {"frequency_cm-1": 361, "symmetry": "Ag", "relative_intensity": null, "raman_active": true, "kinetic_energy": "S 91%", "motion": "stretches Zn–S antisymmetrically"}, {"frequency_cm-1": 372, "symmetry": "B2g", "relative_intensity": null, "raman_active": true, "kinetic_energy": "S 93%", "motion": "stretches Er–S"}]}, "structure": {"cell": {"a": 13.372, "b": 7.791, "c": 6.27}, "sites": [["Er", "4a", 0, 0, 0], ["Er", "4c", 0.2343, 0.25, 0.4956], ["Zn", "4c", 0.4083, 0.25, 0.9117], ["S", "4c", 0.0701, 0.25, 0.7434], ["S", "4c", 0.4098, 0.25, 0.2751], ["S", "8d", 0.1681, 0.5132, 0.2443]], "relaxed_in": "r²SCAN", "starting_structure": "a calculated one from the Materials Project"}, "ground_state": {"method": "r²SCAN", "program": "our DFT code", "energy_above_hull_meV_per_atom": 13, "magnetic_order_without_4f_moments": "none"}, "notes_on_the_results": {"notes": ["The second strongest line, at 200 cm⁻¹, is 83% as strong as the strongest, so a small error could make them change places.", "The Born charges, as means over directions and each element's atoms, are 3.95 for Er, 1.88 for Zn and −2.45 for S. A line's dipole needn't follow from the mean Born charges, since their principal values run from 3.17 to 4.71 for Er and from −3.32 to −1.79 for S.", "The remaining notes are on the crystal's structure and ground state.", "Learned potentials relaxed some other structures of this formula and put them higher, and DFT didn't calculate them, so one may still be lower."]}, "run_times": {"this_property": ["Our DFT code, r²SCAN DFPT Γ-point phonons, permittivity and Born charges with their ground state (28 atoms, 24 k-points, 192-point k-mesh for the field's response in a reduced basis): 3.4 min on one H100 GPU."]}}